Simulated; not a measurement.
{"formula": "LaRhIrGa2", "space_group": "I-4m2", "property": "electric field gradients and quadrupole couplings", "method": {"name": "r²SCAN", "program": "dft", "known_error": "These runs use's own PAW data, which differ from the ground state's."}, "notes": ["The gradients are for atoms at rest. Vzz is the tensor's principal value of largest size. A coupling is the size of eQVzz/h, for the isotope's tabulated quadrupole moment Q (Stone, IAEA, INDC(NDS)-0833, 2021).", "Spin–orbit coupling is left out, which can move the gradients at and beside Ir. In our tests it moved some heavy elements' by next to nothing, and Bi's in Bi₂Se₃ by over half."], "caution": "Some of these results are doubtful; see the notes after them.", "structure": {"cell": {"a": 4.311, "c": 10.13}, "sites": [["La", "2a", 0, 0, 0], ["Rh", "2c", 0, 0.5, 0.25], ["Ir", "2d", 0, 0.5, 0.75], ["Ga", "4e", 0, 0, 0.3689]], "relaxed_in": "r²SCAN", "starting_structure": "a calculated one from the Alexandria database"}, "values": {"sites": {"La": {"Vzz_1e21_V_per_m2": -17.1, "asymmetry": 0.0, "isotope": "139La", "quadrupole_coupling_size_MHz": 85.3, "highest_NQR_line_MHz": 18.3}, "Rh": {"Vzz_1e21_V_per_m2": 3.56, "asymmetry": 0.0}, "Ir": {"Vzz_1e21_V_per_m2": 9.78, "asymmetry": 0.0, "Vzz_axis": "along c", "isotope": "191Ir", "quadrupole_coupling_size_MHz": 193, "highest_NQR_line_MHz": 96.5}, "Ga": {"Vzz_1e21_V_per_m2": -2.69, "asymmetry": 0.54, "isotope": "69Ga", "quadrupole_coupling_size_MHz": 11.1, "highest_NQR_line_MHz": 5.82}}}, "ground_state": {"method": "r²SCAN", "program": "dft", "energy_above_hull_meV_per_atom": 0, "magnetic_order": "none"}, "notes_on_the_results": {"notes": ["By Löwdin's projections in the DFT code, Ir's d orbitals hold 8.08 electrons, and dxy + dx²−y² − (dxz + dyz)/2 − dz² is −0.14, with z along the axis of Vzz. These counts move charge from anions to cations, so they compare only between sites with like neighbours, and to about 0.03 electron. A positive imbalance makes Vzz more positive, but uneven p orbitals, which aren't counted, often outweigh it.", "The gradient at Ir is less sure than the known error says.", "At La, Rh and Ga, a coarser mesh of k-points may change the gradient by up to a quarter, or by 0.04 × 10²¹ V/m² where it is small."]}, "run_times": {"this_property": ["r²SCAN single point with electric field gradients (5 atoms, 4,608 k-points): 80 s on 4 vCPUs (Intel Xeon).", "r²SCAN single point with electric field gradients on a coarser k-mesh as a check (5 atoms, 2,025 k-points): 25 s on 4 vCPUs (Intel Xeon).", "r²SCAN single point (5 atoms, 972 k-points): 21 s on 4 vCPUs (AMD EPYC).", "Together these used 8.4 vCPU-minutes."]}}